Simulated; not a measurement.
{"formula": "Ba5Gd8Co4O21", "space_group": "I4/m", "property": "altermagnetism and spin splitting", "method": {"name": "r²SCAN+U (U = 2.3 eV on Co)", "program": "dft", "known_error": "Its classing of a given order agreed with a second analysis for all 137 antiferromagnets in our tests, so it is as sure as the calculated order and structure."}, "notes": ["These values belong to the calculated collinear order, which may well not be the real one, and another order would have others.", "The remaining notes are on the crystal's structure and ground state.", "In our tests on oxides, the gap in r²SCAN with a U missed measured ones by 0.5 eV on average, and was about as often too wide as too narrow.", "r²SCAN+U can choose the wrong magnetic order, or give one to a crystal that really has none."], "structure": {"cell": {"a": 13.887, "c": 5.772}, "sites": [["Ba", "2a", 0, 0, 0], ["Ba", "8h", 0.138, 0.4647, 0], ["Gd", "8h", 0.1663, 0.7515, 0], ["Gd", "8h", 0.3565, 0.589, 0], ["Co", "8h", 0.0412, 0.25, 0], ["O", "2b", 0, 0, 0.5], ["O", "8h", 0.036, 0.6278, 0], ["O", "16i", 0.0467, 0.8207, 0.2478], ["O", "16i", 0.1464, 0.2597, 0.2436]], "relaxed_in": "r²SCAN+U (U = 2.3 eV on Co)", "starting_structure": "a measured one from the Crystallography Open Database"}, "values": {"is_altermagnet": false, "largest_spin_moment_within_a_sphere_μB": 6.87, "best_other_order_less_best_altermagnet_meV_per_magnetic_atom": -1.1}, "ground_state": {"method": "r²SCAN+U", "program": "dft", "energy_above_hull_meV_per_atom": 0, "magnetic_order": "antiferromagnetic"}, "notes_on_the_results": {"notes": ["In the calculated order, Co spins are opposed in all of the Co–Co pairs at 4.98 Å and in none at 5.75 Å. In the calculated order, Gd spins are opposed in all of the Gd2–Gd2 pairs at 3.32 Å and in all of the Gd1–Gd2 pairs at 3.47 Å. An element's sites are numbered as they come in the structure. The real crystal's pattern can be another.", "It isn't an altermagnet, since a translation takes one spin's atoms to the other's, which makes the two spins' bands the same at every k-point. Of the orders that were searched, the best altermagnet lies 1.1 meV per Gd or Co atom higher. That compares the best order of each sort on the structure and k-points of the search's rougher runs, and so leaves out what each gains by relaxing."]}}